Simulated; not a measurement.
{"formula": "SrBi2Ta2O9", "space_group": "I4/mmm", "property": "refractive index and optical absorption", "method": {"name": "r²SCAN by independent particles, moved to HSE06's gap, without excitons, local fields, phonons or spin–orbit coupling", "program": "dft", "known_error": "In our tests on 54 crystals with direct gaps over 1.2 eV, it missed the refractive index measured below the gap by 3% on average, while Abbe numbers were about a quarter too high, and absorption near the edge was often only half the measured."}, "notes": ["If p, d or f levels of Bi form a band edge, spin–orbit coupling mixes them, which can brighten a weak or forbidden transition, though not one that parity forbids, and can shrink the spread between polarisations.", "The onsets share the error of HSE06's gap. In our tests on 25 oxides of early transition metals to which it gave 2 to 4 eV, HSE06 missed the measured gap, mostly an edge of absorption, by 0.4 eV on average, and was usually too wide.", "Coordinates of k are in the reciprocal axes of the conventional cell.", "The remaining notes are on the crystal's structure and ground state.", "A real form can lie above another if it is made at high pressure or temperature. DFT can also misrank two forms, as r²SCAN puts rutile above anatase, and hcp Co above bcc.", "With spin–orbit coupling a gap in r²SCAN is usually too narrow, so it needn't be nearer the real one than the gap without."], "caution": "Some of these results are doubtful; see the notes after them.", "structure": {"cell": {"a": 3.905, "c": 24.673}, "sites": [["Sr", "2a", 0, 0, 0], ["Bi", "4e", 0, 0, 0.2005], ["Ta", "4e", 0, 0, 0.4138], ["O", "2b", 0, 0, 0.5], ["O", "4d", 0, 0.5, 0.25], ["O", "4e", 0, 0, 0.3377], ["O", "8g", 0, 0.5, 0.0774]], "relaxed_in": "r²SCAN", "starting_structure": "a calculated one from the Materials Project"}, "values": {"refractive_index_at_long_wavelengths": 2.24, "electronic_permittivity": 5.02, "refractive_index_at_589_nm": 2.31, "refractive_index_at_589_nm_by_polarisation": {"across c": 2.33, "along c": 2.27}, "birefringence_at_long_wavelengths": 0.048, "birefringence_at_589_nm": 0.053, "abbe_number": 26, "onset_of_direct_absorption_at_1_per_μm_eV": 4.27, "onset_above_band_gap_eV": 0.68, "onset_of_direct_absorption_at_10_per_μm_eV": 4.96, "direct_absorption_at_589_nm_per_μm": 0, "efficiency_of_an_ideal_solar_cell_0.5_μm_thick_by_direct_absorption_percent": 0.0}, "measured": ["Measured on SrBi2Ta2O9 (Cmc21): electronic permittivity 5.3.", "Measured on SrBi2Ta2O9 (Cmc21): refractive index 2.25 (film, at 1064 nm)."], "ground_state": {"method": "r²SCAN", "program": "dft", "energy_above_hull_meV_per_atom": 21, "magnetic_order": "none"}, "notes_on_the_results": {"notes": ["Every transition is moved up by 0.93 eV, which makes the least direct gap 4.12 eV, as in HSE06. The band gap in HSE06 is 3.59 eV, and without phonons nothing is absorbed between the two.", "The transition across r²SCAN's least direct gap, at the zone-boundary point k = (0, 0, 1), is weak: its Kane energy 2|p|²/m is 0.07 eV, as a mean over polarisations (0.11 across c and 0.00 along c). That is summed over the 3 transitions within about 0.03 eV of the lowest. The first transition at that point whose mean Kane energy is 1 eV or more lies 0.14 eV higher.", "Some polarisation reaches 1 per μm at 4.25 eV, and at 4.51 eV all of them do, a spread of 0.26 eV. By axis, it is first reached at 4.51 eV across c and 4.25 eV along c.", "Up to 11 eV, the mean ε₂, smoothed, has peaks of 9.2 at 6.9 eV and 4.3 at 10.2 eV.", "Spin–orbit coupling, which is left out, narrows the least direct gap by 0.56 eV, and may move the onsets by as much. A solar cell's efficiency could be far from this one.", "The remaining notes are on the crystal's structure and ground state.", "The crystal lies 21 meV per atom above another structure of this formula, a measured one (COD 1525918) in space group Cmc2_1.", "Without spin–orbit coupling, a wide gap in r²SCAN of an oxide of Bi is typically within about 10% of the measured edge of absorption."]}, "run_times": {"this_property": ["HSE06 single point with band energies (14 atoms, 49 k-points, bands at 4 k-points): 13 s on 16 vCPUs (AMD EPYC).", "r²SCAN single point with independent-particle optics, 2 runs (14 atoms, 100 k-points): 10 s (1 k-point for the optics, 38 empty bands) and 2.6 min (57 empty bands) on 4 vCPUs (AMD EPYC).", "Together these used 15 vCPU-minutes."]}}